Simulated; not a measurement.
{"formula": "DyRhIn", "space_group": "P-62m", "property": "electric field gradients and quadrupole couplings", "method": {"name": "r²SCAN", "program": "our DFT code", "known_error": "In our tests on 74 crystals, 83 quadrupole couplings of various elements lay typically 10% from the measured ones, and within 25% four times in five, though small ones can be far off."}, "notes": ["The gradients are for atoms at rest. Vzz is the tensor's principal value of largest size. A coupling is the size of eQVzz/h, for the isotope's tabulated quadrupole moment Q (Stone, IAEA, INDC(NDS)-0833, 2021). A site's number counts its element's sites in the structure's order.", "Spin–orbit coupling is left out, which can move the gradients at and beside In. In our tests it moved some heavy elements' by next to nothing, and Bi's in Bi₂Se₃ by over half.", "In our tests on five metals of lanthanides with 4f in the core, each relaxed in both codes, our DFT code's and VASP's gradients at atoms other than the lanthanide and Pt differed by up to a quarter, and small ones and their asymmetries by more.", "Any hyperfine field from the 4f moments of Dy is left out.", "The remaining notes are on the crystal's structure and ground state.", "A real form can lie above another if it is made at high pressure or temperature. DFT can also misrank two forms, as r²SCAN puts rutile above anatase, and hcp Co above bcc.", "Dy is calculated as trivalent, with its 4f electrons held in the core, so their moment and levels are left out. Its PAW file is pslibrary's, regenerated with an added f projector that was set by agreement with VASP."], "caution": "Some of these results are doubtful; see the notes after them.", "structure": {"cell": {"a": 7.469, "c": 3.9}, "sites": [["Dy", "3f", 0.4068, 0, 0], ["Rh", "1a", 0, 0, 0], ["Rh", "2d", "1/3", "2/3", 0.5], ["In", "3g", 0.7437, 0, 0.5]], "relaxed_in": "r²SCAN", "starting_structure": "a measured one from the Crystallography Open Database"}, "values": {"sites": {"Dy": {"Vzz_1e21_V_per_m2": null}, "Rh1": {"Vzz_1e21_V_per_m2": 5.13, "asymmetry": 0.0}, "Rh2": {"Vzz_1e21_V_per_m2": 11.2, "asymmetry": 0.0}, "In": {"Vzz_1e21_V_per_m2": -2.48, "asymmetry": 0.47, "Vzz_axis": "at right angles to c", "isotope": "115In", "quadrupole_coupling_size_MHz": 46.3, "highest_NQR_line_MHz": 7.58}}}, "ground_state": {"method": "r²SCAN", "program": "our DFT code", "energy_above_hull_meV_per_atom": 6, "magnetic_order_without_4f_moments": "none"}, "notes_on_the_results": {"notes": ["In 10²¹ V/m², Vzz comes out as −4.19 (asymmetry 0.07) at Dy. That isn't given as a value, since the 4f electrons are frozen as a round shell, which leaves out their own gradient.", "By Löwdin's projections, In's p orbital along the axis of Vzz holds 0.73 electrons, and the two across it 0.75 each on average. These counts move charge from anions to cations, so they compare only between sites with like neighbours, and to about 0.03 electron. In our tests an imbalance of under 0.2 electron followed the gradient poorly.", "At Rh1 and Rh2, a coarser mesh of k-points may change the gradient by up to a quarter, or by 0.04 × 10²¹ V/m² where it is small.", "The remaining notes are on the crystal's structure and ground state.", "The crystal lies 6 meV per atom above another structure of this formula, one built by analogy with a form of LuRhIn, in space group Pnma."]}, "run_times": {"this_property": ["Our DFT code, r²SCAN single point with electric field gradients (9 atoms, 2,541 k-points): 19 s on 16 vCPUs (AMD EPYC).", "Our DFT code, r²SCAN single point with electric field gradients (9 atoms, 1,296 k-points): 29 s on 4 vCPUs (AMD EPYC).", "Our DFT code, r²SCAN single point (9 atoms, 637 k-points): 31 s on 4 vCPUs (AMD EPYC).", "Together these used 9.1 vCPU-minutes."]}}